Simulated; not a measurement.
{"formula": "Co6Zn2CN", "space_group": "P4/mmm", "property": "magnetocrystalline anisotropy and orbital moments", "method": {"name": "r²SCAN with spin–orbit coupling, in the projected form, by second variation, summed by tetrahedra, without the spins' canting", "program": "dft", "known_error": "On 20 ferromagnetic metals in our tests, given their measured structures and orders, it had the measured easy direction for 16 and the anisotropy constant within a factor of two for 10, but another order can reverse its sign. r²SCAN has no unique form for spins that can tilt. On 60 random magnets with small cells, in the DFT code but with smearing, older PAW data and coarser k-meshes, the spin–orbit part in its multicollinear form, which we trust less, differed from the projected form's by a median of 21%, and had the other sign for 6."}, "notes": ["The anisotropy is for 0 K, and includes the dipolar energy. We haven't tested the orbital moments against measurements.", "An element's sites are numbered as they come in the structure.", "The remaining notes are on the crystal's structure and ground state.", "r²SCAN can give a metal moments that are too large, or that the real one lacks, and can choose the wrong order.", "r²SCAN puts the magnetic metals Cr, Fe and Co too low in energy beside many of their compounds, so this crystal's energy above the hull may be too high."], "caution": "Some of these results are doubtful; see the notes after them.", "values": {"anisotropy_constant_MJ_per_m3": 0.067, "anisotropy_energy_meV_per_magnetic_atom": 0.0071, "easy_axis": "c", "direction_is_clear_of_the_k_point_error": false, "spin_magnetisation_T": 0.73, "orbital_moments_μB": {"spins along c": {"Co1": 0.019, "Co2": 0.018, "Co3": 0.069, "N": 0.003}, "spins along a": {"Co1": 0.046, "Co2": 0.041, "Co3": 0.022, "N": 0.002}}}, "structure": {"cell": {"a": 3.717, "c": 7.459}, "sites": [["Co", "2e", 0, 0.5, 0.5], ["Co", "2f", 0, 0.5, 0], ["Co", "2g", 0, 0, 0.2502], ["Zn", "2h", 0.5, 0.5, 0.247], ["C", "1a", 0, 0, 0], ["N", "1b", 0, 0, 0.5]], "relaxed_in": "r²SCAN", "starting_structure": "a calculated one, made by putting other elements into a structure from the Materials Project or the Crystallography Open Database and relaxing it with the learned potential PET-OMat"}, "ground_state": {"method": "r²SCAN", "program": "dft", "energy_above_hull_meV_per_atom": 78, "magnetic_order": "ferromagnetic", "kind_of_order_is_decided_in_this_method": false}, "notes_on_the_results": {"notes": ["Spin–orbit coupling is added to the collinear state by second variation. In r²SCAN the spin moments within atomic spheres are Co1 1.16, Co2 0.98, Co3 1.14, Zn −0.06, C −0.03, N 0.10 μB.", "The easy axis comes out as c. Spins at right angles to it, along a, cost 0.0071 meV per magnetic atom more, so K = 0.067 MJ/m³, to within about 0.074 from the k-points and how they are summed. K is too near its error, so which direction is easier isn't settled.", "In meV per magnetic atom, the energy along a less that along c is made of +0.0043 from spin–orbit coupling in second variation with smearing, +0.0027 from removing the smearing and +0.0001 from the dipolar fields between the atoms (without a sample's shape). Half the change in each element's spin–orbit energy is Co +0.0038, Zn −0.0001, C +0.0001, N +0.0000. That splits what two elements cause together equally between them, and would add up to the first part if second order were exact. The shares leave out what removing the smearing adds, so they are at best a rough guide to which element causes the anisotropy.", "Orbital moments are means over a site's atoms, projected on orthogonalised (Löwdin) atomic orbitals, in second variation, and positive where parallel to the atom's spin.", "The anisotropy field 2|K|/M would be 0.230 T and the hardness 0.40, but no field, magnetic hardness or energy product is given as a value, since K's sign isn't settled.", "The dipolar part is summed over the spin density of the run without spin–orbit coupling. It leaves out each atom's field on itself, taking an atom to be all the points that lie nearest to it.", "In its projected form, r²SCAN sees the spin density only along the direction that is being tested, so a tilt of the spins away from that direction has no exchange field. Symmetry lets the spins cant when they lie along some of these directions. The projected form leaves out the energy of that canting, which can exceed the whole anisotropy, and reverse its sign.", "The finest k-mesh has 3,456 points. The directions' energies are summed on it by tetrahedra, which have no smearing but converge more slowly with the k-mesh. The density, the spin and orbital moments and the elements' shares have a Gaussian smearing of 0.1 eV. The PAW data and the cutoff, of 561 eV, are the defaults of the DFT code.", "The remaining notes are on the crystal's structure and ground state.", "The magnetic order is undecided, since the lowest states are too close to rank with confidence."]}, "run_times": {"this_property": ["r²SCAN single point (10 atoms, 432 k-points, spin-polarised): 35 s on 4 vCPUs (Intel Xeon).", "NumPy and SciPy, dipolar sum over the spin density: 6 s on 4 vCPUs (Intel Xeon).", "r²SCAN single point with force-theorem magnetic anisotropy, continued from the converged state (10 atoms, 432 k-points, 3,456-point k-mesh for the non-self-consistent bands, spin-polarised): 4.5 min on 4 vCPUs (Intel Xeon).", "Together these used 21 vCPU-minutes."]}}